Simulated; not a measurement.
{"formula": "Cs2CaCdP2", "space_group": "P-4m2", "property": "relaxed structure and formation energy", "method": {"name": "r²SCAN+rVV10", "program": "dft"}, "notes": ["A learned potential took the relaxation's first steps, and DFT finished it. No distortion of lower symmetry was looked for, except any that an order of spins or orbitals brings, so the crystal may be unstable against one.", "The hull is built from a list of measured and predicted phases of these elements, in the same method. Most of those were relaxed by a learned potential and then loosely by DFT, which in a few left the potential's cell as it was.", "The formation energy is relative to bcc Cs, fcc Ca, hcp Cd and black P (measured enthalpies usually start from red P or else from white P, which lies higher).", "Our list of phases has no other structure of this formula, so none was compared.", "The gap in r²SCAN+rVV10 is typically 20 to 30% too narrow, by our tests."], "structure": {"cell": {"a": 4.729, "c": 8.316}, "sites": [["Cs", "2g", 0, 0.5, 0.3638], ["Ca", "1a", 0, 0, 0], ["Cd", "1b", 0.5, 0.5, 0], ["P", "2g", 0, 0.5, 0.8195]], "relaxed_in": "r²SCAN+rVV10", "before_relaxation": {"source": "a calculated one from the Open Quantum Materials Database", "space_group": "P-4m2", "cell": {"a": 4.731, "c": 8.62}, "sites": [["Cs", "2g", 0, 0.5, 0.3533], ["Ca", "1a", 0, 0, 0], ["Cd", "1b", 0.5, 0.5, 0], ["P", "2g", 0, 0.5, 0.8239]]}}, "values": {"formation_energy_eV_per_atom": -0.791, "energy_above_hull_meV_per_atom": 0, "cohesive_energy_eV_per_atom": 2.82, "band_gap_eV": 1.4, "gap_is_direct": false, "least_direct_gap_eV": 1.48, "density_g_per_cm3": 4.29, "volume_Å3_per_atom": 30.99, "magnetic_order": "none", "dimensions_of_bonding": 3, "is_polar": false, "nearest_neighbours_Å": {"Ca–P": 2.8, "Cd–P": 2.8, "Cs–P": 3.67}, "neighbours": {"Cs": "5 P (4 at 3.67 and 1 at 3.79 Å) [distorted CsP₅ square pyramid; 1 more P at 4.53 Å]", "Ca": "4 P at 2.80 Å and 4 Cd at 3.34 Å [CaP₄ tetrahedron, angles 107 to 115°]", "Cd": "4 P at 2.80 Å and 4 Ca at 3.34 Å [CdP₄ tetrahedron, angles 107 to 115°]", "P": "2 Ca at 2.80 Å, 2 Cd at 2.80 Å and 5 Cs (4 at 3.67 and 1 at 3.79 Å)"}, "shortest_distances_of_other_pairs_Å": {"Cs–Ca": 3.84, "Cs–Cd": 3.84}, "lowest_mixture_of_other_formulas": [{"formula": "CsCaP", "space_group": "P4/nmm", "share_of_atoms": 0.5, "formation_energy_eV_per_atom": -1.009, "structure_is_from": "OQMD"}, {"formula": "CsCdP", "space_group": "P4/nmm", "share_of_atoms": 0.5, "formation_energy_eV_per_atom": -0.491, "structure_is_from": "OQMD"}], "energy_above_that_mixture_meV_per_atom": -41}, "notes_on_the_results": {"notes": ["Through its 4 P, Ca shares edges with 4 Cd, and corners with 4 Ca (Ca–P–Ca 115°). Through its 4 P, Cd shares edges with 4 Ca, and corners with 4 Cd (Cd–P–Cd 115°). That count leaves out Cs.", "The relaxed crystal is itself among the listed phases, one from OQMD.", "No moments survive from a start with parallel spins.", "The band gap is indirect, from Z to Γ. The least direct gap lies at Γ."], "on_the_method": {"known_error": "On compounds with a large volume per atom in our tests, it missed measured formation enthalpies by 0.06 eV per atom and volumes by 1.7% on average. Its competing phases and elements may have used any of our builds. Put on one zero, their energies agreed within 0.13 meV per atom in nine of ten, but about one magnetic run in fifty ended in another state."}}, "run_times": {"relaxation_and_ground_state": ["The learned potential PET-MAD, first guess at the structure, which DFT may not use (6 atoms): 13 s on 4 vCPUs (Intel Xeon).", "r²SCAN+rVV10 single point, 2 runs (6 atoms): 10 s (75 k-points, spin-polarised) and 10 s (192 k-points) on 4 vCPUs (Intel Xeon).", "r²SCAN+rVV10 relaxation (6 atoms, 75 k-points, 6 steps): 12 s on 4 vCPUs (Intel Xeon).", "r²SCAN+rVV10 single point with band energies, 3 runs (6 atoms, 75 k-points): from 10 s (bands at 12 k-points) to 18 s (bands at 59 k-points) on 4 vCPUs (AMD EPYC), summing to 38 s.", "Together these used 5.5 vCPU-minutes."]}}